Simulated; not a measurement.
{"formula": "SmFeSb3", "space_group": "Pbcm", "property": "Bader charges", "method": {"name": "r²SCAN, with Bader's analysis of the density", "program": "our DFT code", "known_error": "In our tests on ten compounds of lanthanides with 4f in the core, our DFT code's charge on the lanthanide was 0.03 to 0.08 e higher than VASP's, and no other element's differed by more."}, "notes": ["Sites are numbered by element in the order of the structure's list, and are given only where an element's atoms differ by 0.05 e or more.", "A Bader charge is not an oxidation state: in a salt it's usually smaller, and in an alloy it also counts how the atoms share the space.", "Our own script averages the atoms' charges, and gives any maximum of the density on a bond between two like atoms of a non-metal or metalloid to those atoms.", "Electrons between the atoms, as in an electride, count as an atom's unless the density has a maximum there.", "The values leave out spin–orbit coupling.", "The remaining notes are on the crystal's structure and ground state.", "Sm is calculated as trivalent, with its 4f electrons held in the core, so their moment and levels are left out. Its PAW file is pslibrary's, regenerated with an added f projector that was set by agreement with VASP.", "r²SCAN puts the magnetic metals Cr, Fe and Co too low in energy beside many of their compounds, so one that has been made can seem unstable, most of all where that element is among its competing phases.", "r²SCAN can give a metal moments that are too large, or that the real one lacks, and can choose the wrong order."], "values": {"mean_charges_e": {"Sm": 1.53, "Fe": 0.16, "Sb": -0.56}, "charges_of_unlike_sites_e": {"Sb1": -0.19, "Sb2": -0.93, "Sb3": -0.89, "Sb4": -0.18, "Sb5": -0.59}, "mean_basin_volumes_Å3": {"Sm": 19.8, "Fe": 13.3, "Sb": 29.5}}, "structure": {"cell": {"a": 12.828, "b": 6.256, "c": 12.137}, "sites": [["Sm", "4c", 0.1971, 0.25, 0], ["Sm", "4d", 0.1901, 0.7179, 0.25], ["Fe", "8e", 0.4003, 0.5479, 0.6453], ["Sb", "4c", 0.4691, 0.25, 0], ["Sb", "4c", 0.7256, 0.25, 0], ["Sb", "4d", 0.2742, 0.2246, 0.25], ["Sb", "4d", 0.4346, 0.5884, 0.25], ["Sb", "8e", 0.003, 0.5148, 0.6233]], "relaxed_in": "r²SCAN", "starting_structure": "a measured one from the Crystallography Open Database"}, "ground_state": {"method": "r²SCAN", "program": "our DFT code", "energy_above_hull_meV_per_atom": 54, "magnetic_order_without_4f_moments": "antiferromagnetic"}, "run_times": {"this_property": ["Our DFT code, r²SCAN single point with Bader charges (80 atoms, 48 k-points, spin-polarised): 11 min on 32 vCPUs (Intel Xeon)."]}}